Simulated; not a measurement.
{"formula": "CsRb2NpO5", "space_group": "Immm", "property": "refractive index and optical absorption", "method": {"name": "r²SCAN with spin–orbit coupling, by independent particles, with the shift that would give HSE06's gap without the coupling, and without excitons, local fields or phonons", "program": "dft", "known_error": "In our tests it missed 15 measured gaps of compounds of Tl, Pb or Bi by 0.4 eV on average, mostly too low, and eight refractive indices were 4% too high."}, "notes": ["Each transition is smeared by 0.1 eV, which limits how well an onset is placed.", "The remaining notes are on the crystal's structure and ground state.", "Where empty 5f levels set the gap, that in r²SCAN can be far narrower than a hybrid functional's, and we haven't tested it against measurement.", "With spin–orbit coupling a gap in r²SCAN is usually too narrow, so it needn't be nearer the real one than the gap without."], "caution": "Some of these results are doubtful; see the notes after them.", "structure": {"cell": {"a": 4.378, "b": 6.641, "c": 12.747}, "sites": [["Cs", "2a", 0, 0, 0], ["Rb", "4j", 0.5, 0, 0.2723], ["Np", "2c", 0.5, 0.5, 0], ["O", "2d", 0.5, 0, 0.5], ["O", "8l", 0, 0.2049, 0.3907]], "relaxed_in": "r²SCAN", "starting_structure": "a calculated one from the Alexandria database"}, "values": {"refractive_index_at_long_wavelengths": 1.85, "electronic_permittivity": 3.41, "refractive_index_at_589_nm": 1.9, "refractive_index_at_589_nm_by_polarisation": {"along a": 1.92, "along b": 1.89, "along c": 1.91}, "birefringence_at_long_wavelengths": 0.022, "birefringence_at_589_nm": 0.023, "abbe_number": 16, "onset_of_direct_absorption_at_1_per_μm_eV": 2.87, "onset_above_band_gap_eV": 0.19, "onset_of_direct_absorption_at_10_per_μm_eV": 4.07, "direct_absorption_at_589_nm_per_μm": 0, "efficiency_of_an_ideal_solar_cell_0.5_μm_thick_by_direct_absorption_percent": 5.5}, "ground_state": {"method": "r²SCAN", "program": "dft", "energy_above_hull_meV_per_atom": 0, "magnetic_order": "none"}, "notes_on_the_results": {"notes": ["Every transition is moved up by 1.78 eV, which without the coupling would make the least direct gap 3.13 eV, as in HSE06. The coupling narrows r²SCAN's least direct gap by 0.36 eV, to 0.99 eV, which the shift makes 2.77 eV. It narrows r²SCAN's band gap by 0.42 eV, and the same change turns the 3.09 eV in HSE06 into 2.67 eV.", "Some polarisation reaches 1 per μm at 2.80 eV, and at 3.44 eV all of them do, a spread of 0.64 eV. By axis, it is first reached at 2.80 eV along a, 3.44 eV along b and 3.41 eV along c.", "Up to 10 eV, the mean ε₂, smoothed by 0.1 eV, has 6 peaks, of which the lowest in energy and the most prominent are 1.9 at 4.2 eV, 2.3 at 4.9 eV, 4.4 at 8.3 eV and 3.9 at 9.7 eV.", "Sunlight (AM1.5G) offers 4.3 mA/cm² above the band gap of 2.67 eV, of which a film 500 nm thick on a mirror, with no reflection at its front, absorbs 2.5 by direct transitions. With only the radiative loss of a perfect absorber with that gap, a film's efficiency would be 5.5%. That is as uncertain as the absorption near the edge.", "Without the coupling, by the same functional and shift, absorption would reach 1 per μm at 3.97 eV, which is 0.88 eV above its band gap of 3.09 eV; the index at 589 nm would be 1.90; the Abbe number would be 20.5; a film's efficiency would be 0.7%.", "With an empty 5f shell, the real absorption can begin far under HSE06's gap. UO₃'s begins about 1 eV under it (Wei et al., Chem. Sci. 16, 6744, 2025), and uranyl salts absorb from 2.5 eV (Skrodzki et al., Sci. Rep. 8, 11629, 2018), though our HSE06 gives UO₂F₂ a gap of 5.0 eV. The shift exceeds the unshifted direct gap with the coupling, so the strength of the absorption near the edge is uncertain. r²SCAN misplaces the f levels of Np, so the transitions from or to them are unreliable.", "HSE06's own gap with the coupling is 2.55 eV, where this spectrum takes 2.67."]}, "run_times": {"this_property": ["r²SCAN single point (9 atoms, 48 k-points): 13 s on 4 vCPUs (Intel Xeon).", "HSE06 single point (9 atoms, 96 k-points): 73 s on 16 vCPUs (Intel Xeon).", "r²SCAN+SOC single point with band energies (9 atoms, 48 k-points, with a search for the band edges over many further k-points): 81 s on 16 vCPUs (Intel Xeon).", "r²SCAN+SOC single point with independent-particle optics (9 atoms, 243 k-points, 6,561-point k-mesh for the optics, 96 empty bands): 15 min on 32 vCPUs (Intel Xeon).", "r²SCAN single point with independent-particle optics (9 atoms, 243 k-points, 6,561-point k-mesh for the optics, 48 empty bands): 4.1 min on 16 vCPUs (Intel Xeon).", "r²SCAN single point with independent-particle optics (9 atoms, 120 k-points, 48 empty bands, k·p interpolation between the k-points): 6.3 min on 4 vCPUs (Intel Xeon).", "Together these used 10 vCPU-hours."]}}